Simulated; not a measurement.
{"fragment": "Al(Me-amd)Cl", "formula": "AlC4H9N2Cl", "abbreviations": {"Me-amd": "N,N'-dimethylacetamidinate, C4H9N2"}, "face": "Ni₂Al₃(10-11)", "about": "Part of a network of reactions for the thermal atomic layer deposition of Ni2Al3 on itself. The slab was cut from the crystal at rev-vdW-DF2's lattice (a = 4.023, c = 4.895 Å), and is 8.5 Å thick, with its lowest 56% of atoms held and Al outermost. In rev-vdW-DF2 it had the lowest surface energy of 27 endings of 9 low-index faces that aren't polar, each in its smallest cell, at chemical potentials midway between those of the film's equilibria with its two neighbouring solids. In rev-vdW-DF2's tests of this slab with Cl, CO and an adatom, a finer k-mesh than the energies' moved an energy of adsorption by up to 0.01 eV (0.9%), a wider cell (where the site was the same) by 0.01 eV (0.9%), and more held layers by 0.04 eV (2.9%), where the percentages are of those energies' mean size.", "method": "Plane-wave PAW DFT. rev-vdW-DF2 made the structures and vibrations, from starts that learned potentials proposed, and r²SCAN+rVV10, optB88-vdW and RPBE are single points on those structures. optB88-vdW is close kin to rev-vdW-DF2, so their agreement shows little, and RPBE has no dispersion, so it binds large fragments too weakly. A star marks what is adsorbed. Each fragment is alone in its cell on a clean face, where a film that grows is crowded and rough. Energies are electronic, with no zero-point energy unless they say so. The slab is Al60Ni30, with its lowest 50 atoms held, in a cell of 1.21 nm² by 25 Å, with a dipole correction. Its k-mesh is 2×2 shifted for structures and 3×3 for energies, which are extrapolated from a Gaussian smearing of 0.2 eV. Each energy had a search for lower electronic states. rev-vdW-DF2's also tested for a magnet, and the other methods have spin only where it found one. Free molecules and solids were relaxed in rev-vdW-DF2 too, in cells and meshes of their own, and each method has one cutoff for them and the slab. Atoms count as bonded within 1.22 times the sum of their covalent radii plus 0.1 Å, and hollows of different stacking aren't told apart. Wavenumbers are with the slab held still, so by the reduced mass the stretch of a bond to one of its atoms is too low, by up to about half where that atom is much the lighter.", "search": "The learned potential PET-MAD relaxed 112 starts, which were made by docking it at random sites. It then tried 96 changes to the lowest. Another learned potential relaxed 144 more starts. DFT relaxed 5 of the proposed structures.", "known_errors": ["Against 9 binding energies of H, O and small molecules on Ru, Rh and Ir, derived from measurements, the mean absolute error was 0.33 eV (29% of the mean size) in rev-vdW-DF2, 0.49 (43%) in r²SCAN+rVV10, 0.33 (29%) in optB88-vdW and 0.29 (25%) in RPBE. In rev-vdW-DF2, all of them were too strong. RPBE's error is mostly that of NH₃ and two alkanes, which it binds too weakly or not at all. In rev-vdW-DF2, 7 differences between them of over 0.2 eV (0.61 on average) were 25% off, and 100% had the right sign. So rev-vdW-DF2 missed our pass mark (0.2 eV and 25%, with differences under 50% off and 85% right in sign). Trends between faces are barely tested. No measured case had a halogen, a precursor or a large ligand, or was on Mo or a compound.", "In all 26 whole reactions that were checked against tabulated enthalpies (of metal halides, carbonyls and RuO₄), all four methods put the way from the gaseous precursor to the film too far uphill, by a mean 1.6 to 1.9 eV a molecule (47% to 57% of the mean size). Their spread doesn't show this error, and how it's shared among the steps is unknown.", "A random 75 early fragments were searched again, about three times as hard and from another seed. In rev-vdW-DF2 that found a state over 0.1 eV lower (3% of a mean formation energy) in 6 of them, by at most 0.8 eV. The larger ones among them had had about 50 to 65 starts on PET-MAD, where later ones have 112."], "first_starts_that_became_something_else_on_PET-MAD": {"Al(Me-amd)* + Cl*": 3}, "formation_energy_eV": {"reaction": "Al(solid) + 4 CH4(g) + 2 NH3(g) + HCl(g) → Al(Me-amd)Cl* + 7 H2(g)", "rev-vdW-DF2": -0.06, "r²SCAN+rVV10": 0.37, "optB88-vdW": -0.47, "RPBE": 2.34, "range": "2.81 eV, 347% of their mean size (0.84 eV without RPBE)", "signs": "differ"}, "in_rev-vdW-DF2": {"bonded": "Al to 3 Al; N to 1 Al (×2); C to 1 Al", "bonds_to_the_slab_Å": {"Al1–Al(s)": [2.52, 3.05, 3.05], "N6–Al(s)": [2.0], "C7–Al(s)": [2.05], "N12–Al(s)": [2.0]}, "own_bonds_Å": {"Al1–N6": 1.95, "C2–N6": 1.48, "Al1–C7": 2.5, "N6–C7": 1.55, "C7–C8": 1.52, "Al1–N12": 1.95, "C7–N12": 1.55, "N12–C13": 1.48, "Al1–Cl17": 2.15}, "bader_charge_e": "not given, as its basins were doubtful", "work_function_eV": {"clean": 3.87, "with_it": 4.07}, "largest_move_of_a_slab_atom_Å": 0.31, "poses_and_their_eV_above_it_on_the_structures_mesh": [["Al to 3 Al; N to 1 Al (×2); C to 1 Al", 0.0], ["Al to 3 Al; N to 1 Al (×2); C to 1 Al", 0.08], ["Al to 4 Al; N to 1 Al; C to 1 Al; N to 2 Al", 0.48], ["Al to 4 Al; N to 1 Al; C to 1 Al; N to 2 Al", 0.55]], "structure_Å": "Al1 0.00 0.00 2.29; C2 1.03 -2.72 3.01; H3 0.70 -2.57 4.04; H4 2.09 -2.42 2.95; H5 0.98 -3.80 2.78; N6 0.27 -1.92 2.04; C7 -1.27 -2.13 1.99; C8 -1.78 -2.98 3.14; H9 -1.54 -2.57 4.14; H10 -1.36 -3.99 3.07; H11 -2.87 -3.09 3.07; N12 -1.81 -0.67 2.04; C13 -2.89 -0.38 3.01; H14 -2.59 -0.59 4.04; H15 -3.12 0.70 2.94; H16 -3.81 -0.94 2.78; Cl17 0.40 0.68 4.29; Al(s) 0.46 0.77 -0.07; Al(s) -2.21 -0.01 0.19; Al(s) 1.04 -1.95 0.19; Al(s) -1.70 -2.84 0.11"}, "run_times": ["a search for a fragment's poses with the learned potential PET-MAD (107 atoms): 1,090 s on 16 vCPUs (Intel Xeon).", "relaxations with a learned potential, and not DFT (107 atoms): 20 s on one shared H100.", "rev-vdW-DF2 relaxation of a slab, 6 runs (90 to 107 atoms): 31 to 123 s each on 16 vCPUs (AMD EPYC, Intel Xeon).", "rev-vdW-DF2 single point on a slab, with a search for lower electronic states, 3 runs (90 to 107 atoms): 43 to 650 s each on 16 vCPUs (AMD EPYC, Intel Xeon).", "r²SCAN+rVV10 single point on a slab, with a search for lower electronic states, 2 runs (90 to 107 atoms): 135 to 318 s each on 16 vCPUs (AMD EPYC, Intel Xeon).", "optB88-vdW single point on a slab, with a search for lower electronic states, 2 runs (90 to 107 atoms): 32 to 73 s each on 16 vCPUs (AMD EPYC, Intel Xeon).", "RPBE single point on a slab, with a search for lower electronic states, 2 runs (90 to 107 atoms): 33 to 42 s each on 16 vCPUs (AMD EPYC).", "rev-vdW-DF2 force constants of an adsorbate by finite differences in the DFT code, 3 runs (107 atoms): 457 to 1,127 s each on 16 vCPUs (AMD EPYC)."]}